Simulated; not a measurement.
{"formula": "YSc3O6", "space_group": "Ia-3", "property": "spin–orbit splittings at the band edges", "method": {"name": "r²SCAN with spin–orbit coupling", "program": "dft", "known_error": "In our tests on 11 semiconductors with no atom heavier than tellurium, r²SCAN's split-off energies were typically 5% under the measured ones (in Carrier and Wei, arXiv:cond-mat/0403409), while its gaps are usually too narrow, and its spin splittings have had only one test against measurement (Sakano et al., arXiv:1205.3005)."}, "notes": ["The bands, and so the gap, were made self-consistent with spin–orbit coupling, with no atom moved.", "The crystal has an inversion, which with time reversal keeps every level twofold, so no band's spins are split.", "Coordinates of k are in the reciprocal axes of the conventional cell.", "The remaining notes are on the crystal's structure and ground state.", "The gap in r²SCAN is typically 20 to 30% too narrow, by our tests."], "values": {"r²SCAN_gap_without_the_coupling_eV": 4.18, "r²SCAN_gap_with_the_coupling_eV": 4.18, "valence_top_at": "near k = (0.83, 0, 0)", "conduction_bottom_at": "Γ", "valence_spin_splitting_meV": 0, "valence_spin_splitting_coefficient_α_eV_Å": 0, "conduction_spin_splitting_meV": 0, "conduction_spin_splitting_coefficient_α_eV_Å": 0}, "structure": {"cell": {"a": 10.032}, "sites": [["Y", "8a", 0, 0, 0], ["Sc", "24d", 0.2804, 0, 0.25], ["O", "48e", 0.1022, 0.1484, 0.6318]], "relaxed_in": "r²SCAN", "starting_structure": "an ordered model of a disordered alloy, made by putting other elements into a structure from the Materials Project or the Crystallography Open Database and relaxing it with the learned potential PET-OMat"}, "ground_state": {"method": "r²SCAN", "program": "dft", "energy_above_hull_meV_per_atom": 33, "magnetic_order": "none"}, "notes_on_the_results": {"notes": ["Without the coupling, neither edge is a threefold level that lies clear of the other bands, so no split-off energy is given."]}, "run_times": {"this_property": ["r²SCAN+SOC single point with band energies (40 atoms, 3×3×3 k-mesh, with a search for the band edges over many further k-points): 25 s on 16 vCPUs (AMD EPYC)."]}}